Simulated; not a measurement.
{"formula": "ThAgAsO", "space_group": "P4/nmm", "property": "spin–orbit splittings at the band edges", "method": {"name": "r²SCAN with spin–orbit coupling", "program": "dft", "known_error": "In our tests on 11 semiconductors with no atom heavier than tellurium, r²SCAN's split-off energies were typically 5% under the measured ones (in Carrier and Wei, arXiv:cond-mat/0403409), while its gaps are usually too narrow, and its spin splittings have had only one test against measurement (Sakano et al., arXiv:1205.3005)."}, "notes": ["The bands, and so the gap, were made self-consistent with spin–orbit coupling, with no atom moved.", "The crystal has an inversion, which with time reversal keeps every level twofold, so no band's spins are split.", "The remaining notes are on the crystal's structure and ground state.", "The ground state's two gaps alone don't show whether spin–orbit coupling has inverted the bands.", "r²SCAN puts Cu's and Ag's filled d levels too high, so such a compound's gap is typically 0.6 to 1.1 eV too narrow, and can close.", "With spin–orbit coupling a gap in r²SCAN is usually too narrow, unless the bands are inverted, so it needn't be nearer the real one than the gap without."], "caution": "Some of these results are doubtful; see the notes after them.", "structure": {"origin_choice": 2, "cell": {"a": 4.025, "c": 9.055}, "sites": [["Th", "2c", 0.25, 0.25, 0.3523], ["Ag", "2a", 0.75, 0.25, 0], ["As", "2c", 0.25, 0.25, 0.7941], ["O", "2b", 0.75, 0.25, 0.5]], "relaxed_in": "r²SCAN", "starting_structure": "a calculated one from the Open Quantum Materials Database"}, "values": {"r²SCAN_gap_without_the_coupling_eV": 0.21, "r²SCAN_gap_with_the_coupling_eV": 0.07, "valence_top_at": "Γ", "conduction_bottom_at": "Z", "valence_spin_splitting_meV": 0, "valence_spin_splitting_coefficient_α_eV_Å": 0, "conduction_spin_splitting_meV": 0, "conduction_spin_splitting_coefficient_α_eV_Å": 0}, "ground_state": {"method": "r²SCAN", "program": "dft", "energy_above_hull_meV_per_atom": 0, "magnetic_order": "none"}, "notes_on_the_results": {"notes": ["In so narrow a gap the coupling may have inverted the bands, which this calculation doesn't check.", "Without the coupling, neither edge is a threefold level that lies clear of the other bands, so no split-off energy is given."]}, "run_times": {"this_property": ["r²SCAN+SOC single point with band energies (8 atoms, 100 k-points, with a search for the band edges over many further k-points): 23 s on 16 vCPUs (Intel Xeon)."]}}